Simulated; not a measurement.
{"formula": "C12H36AgBiI12N4", "space_group": "P-1", "property": "orbital make-up of the electronic states", "method": {"name": "r²SCAN+rVV10, with Löwdin's projections of the states", "program": "our DFT code", "known_error": "In our tests on 61 crystals, our DFT code and VASP agreed within 0.05 eV on a centre and 1 point on a share nine times in ten, but another choice of orbitals often changes a share by 10 to 60% of itself, and typically moves a centre by 0.1 eV, or by 0.3 for an early metal's d and 0.7 for a metal's p."}, "notes": ["Our DFT code projects the states on free atoms' orbitals, made orthogonal by Löwdin's method, and our own script averages over energy, so counts and shares are approximate.", "A shell's centre is the mean energy of the middle 80% of its filled states, over all its element's atoms, and its marks are the means around their 10% and 90% points. Its count includes its share of the bonds, so a formally empty shell has one too.", "Energies are from the valence-band top, and states are counted down to −12 eV, or −17 for Bi 6s. A shell may have gaps between its marks, so its centre is a mean and needn't be a level. Weight in a distant band can pull a mark far out, and the centre too.", "The shares of the highest filled and the lowest empty state are means over any states that are degenerate with them. Those within 0.3 eV can differ, since a flatter band nearby can outweigh that state.", "The rest of the states lies in shells that aren't named, such as most elements' outer s, or in no orbital, as between the atoms. Most metals' empty p shells aren't projected on, so their neighbours' counts and shares take in part of that weight.", "These states are calculated without spin–orbit coupling, which would split Bi 6p and I 5p.", "The remaining notes are on the crystal's structure and ground state.", "r²SCAN+rVV10 puts Cu's and Ag's filled d levels too high, so such a compound's gap is typically 0.6 to 1.1 eV too narrow, and can close.", "With spin–orbit coupling a gap in r²SCAN+rVV10 is usually too narrow, so it needn't be nearer the real one than the gap without."], "caution": "Some of these results are doubtful; see the notes after them.", "structure": {"cell": {"a": 8.63, "b": 9.34, "c": 12.122, "alpha": 90.06, "beta": 95.14, "gamma": 90.77}, "sites": [["Ag", "1a", 0, 0, 0], ["Bi", "1e", 0.5, 0.5, 0], ["C", "2i", 0.0341, 0.5883, 0.3389], ["C", "2i", 0.0861, 0.4767, 0.259], ["C", "2i", 0.1762, 0.6601, 0.3985], ["C", "2i", 0.3209, 0.1666, 0.6331], ["C", "2i", 0.4142, 0.9967, 0.7812], ["C", "2i", 0.4533, 0.0716, 0.676], ["N", "2i", 0.0515, 0.5968, 0.8006], ["N", "2i", 0.4536, 0.0954, 0.1763], ["H", "2i", 0.0179, 0.6829, 0.8452], ["H", "2i", 0.0368, 0.4641, 0.6019], ["H", "2i", 0.038, 0.3317, 0.7063], ["H", "2i", 0.1117, 0.5275, 0.8545], ["H", "2i", 0.1269, 0.6344, 0.746], ["H", "2i", 0.1536, 0.5242, 0.1961], ["H", "2i", 0.1549, 0.3938, 0.3026], ["H", "2i", 0.2353, 0.7311, 0.3443], ["H", "2i", 0.2137, 0.1077, 0.6086], ["H", "2i", 0.2583, 0.5846, 0.4383], ["H", "2i", 0.2998, 0.2517, 0.6912], ["H", "2i", 0.3115, 0.9273, 0.7677], ["H", "2i", 0.3473, 0.0431, 0.1744], ["H", "2i", 0.3946, 0.0732, 0.8464], ["H", "2i", 0.4481, 0.186, 0.2244], ["H", "2i", 0.4406, 0.864, 0.3057], ["H", "2i", 0.4699, 0.1314, 0.098], ["H", "2i", 0.4767, -0.0079, 0.6135], ["I", "2i", 0.0502, 0.0234, 0.2235], ["I", "2i", 0.1124, 0.7958, 0.5318], ["I", "2i", 0.2029, 0.3081, 0.9766], ["I", "2i", 0.3006, 0.7687, 0.0286], ["I", "2i", 0.3808, 0.2762, 0.4855], ["I", "2i", 0.4591, 0.5419, 0.7471]], "relaxed_in": "r²SCAN+rVV10", "starting_structure": "a measured one from the Crystallography Open Database"}, "values": {"filled_shells": {"Ag 4d": {"electrons_per_atom": 9.9, "centre_eV": -2.8, "lower_mark_eV": -3.6, "upper_mark_eV": -1.3}, "Bi 6s": {"electrons_per_atom": 2.0, "centre_eV": -10.53, "lower_mark_eV": -12.9, "upper_mark_eV": -4.6}, "Bi 6p": {"electrons_per_atom": 2.1, "centre_eV": -3.35, "lower_mark_eV": -4.9, "upper_mark_eV": -1.9}, "C 2p": {"electrons_per_atom": 3.0, "centre_eV": -5.79, "lower_mark_eV": -9.2, "upper_mark_eV": -3.5}, "N 2p": {"electrons_per_atom": 3.7, "centre_eV": -9.02, "lower_mark_eV": -10.4, "upper_mark_eV": -6.4}, "H 1s": {"electrons_per_atom": 0.6, "centre_eV": -6.67, "lower_mark_eV": -10.5, "upper_mark_eV": -3.7}, "I 5p": {"electrons_per_atom": 5.3, "centre_eV": -1.66, "lower_mark_eV": -3.6, "upper_mark_eV": -0.8}}, "shares_within_0.3_eV_of_the_valence_band_top_percent": {"I 5p": 69, "Ag 4d": 20, "Bi 6s": 2, "Bi 6p": 1, "C 2p": 1, "the rest": 7}, "shares_within_0.3_eV_of_the_conduction_band_bottom_percent": {"Bi 6p": 48, "I 5p": 31, "C 2p": 3, "H 1s": 1, "Ag 4d": 1, "the rest": 16}, "shares_of_the_highest_filled_state_percent": {"I 5p": 72, "Ag 4d": 19, "Bi 6s": 3, "C 2p": 1, "the rest": 4}, "shares_of_the_lowest_empty_state_percent": {"Bi 6p": 55, "I 5p": 29, "C 2p": 1, "H 1s": 1, "the rest": 14}}, "ground_state": {"method": "r²SCAN+rVV10", "program": "our DFT code", "energy_above_hull_meV_per_atom": 63, "magnetic_order": "none"}, "notes_on_the_results": {"notes": ["What a shell has below the lowest energy that is counted, as in the 2s bands of N, O and F, is left out, so its count can be short. That limit may run through a band here, so the marks and centres of N 2p and H 1s may depend on it.", "The remaining notes are on the crystal's structure and ground state.", "The ground state's band edges weren't searched for again with spin–orbit coupling, so its gap with that may be too wide."]}, "run_times": {"this_property": ["Our DFT code, r²SCAN+rVV10 single point with density of states (66 atoms, 3×3×3 k-mesh, 210-point k-mesh for the density of states): 5.7 min on 16 vCPUs (AMD EPYC)."]}}